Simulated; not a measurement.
{"formula": "Ba2MnTaO6", "space_group": "Pnma", "property": "band gap", "method": {"name": "HSE06, without phonons or spin–orbit coupling, but for the values that name the coupling", "program": "dft", "known_error": "In our tests on 44 magnetic insulators of 3d metals, HSE06 missed the measured gap, mostly an edge of absorption, by 0.7 eV on average, and was usually too wide."}, "notes": ["Excitations within a partly filled d shell can absorb light far below this gap.", "That is with the moments along c, and is only an estimate, since a magnet's band edges may be other states in the two methods.", "Coordinates of k are in the reciprocal axes of the conventional cell.", "The remaining notes are on the crystal's structure and ground state.", "r²SCAN+U can choose the wrong magnetic order, or give one to a crystal that really has none."], "caution": "The crystal's structure or ground state is in some doubt; see the notes after the results.", "values": {"band_gap_eV": 2.75, "gap_type": "indirect", "valence_top_at": "zone-boundary point k = (0, 0.5, 0)", "conduction_bottom_at": "zone-boundary point k = (0, 0, 0.5)", "least_direct_gap_eV": 3.01, "least_direct_gap_at": "Γ", "band_gap_with_spin_orbit_eV": 2.75, "sizes_of_the_largest_moments_within_atomic_spheres_μB": {"Mn": 3.36}}, "structure": {"cell": {"a": 11.618, "b": 7.94, "c": 5.831}, "sites": [["Ba", "8d", 0.1249, 0.0004, 0.2344], ["Mn", "4c", 0.3736, 0.25, 0.2358], ["Ta", "4c", 0.1253, 0.25, 0.7318], ["O", "4c", 0.0017, 0.25, 0.4822], ["O", "4c", 0.008, 0.25, 0.966], ["O", "4c", 0.2467, 0.25, 0.9565], ["O", "4c", 0.2494, 0.25, 0.4718], ["O", "8d", 0.1258, 0.5027, 0.7291]], "relaxed_in": "r²SCAN+U (U = 1.7 eV on Mn)", "starting_structure": "a calculated one from the Alexandria database"}, "ground_state": {"method": "r²SCAN+U", "program": "dft", "energy_above_hull_meV_per_atom": 3, "band_gap_eV": 1.26, "band_gap_with_spin_orbit_eV": 1.26, "magnetic_order": "antiferromagnetic"}, "notes_on_the_results": {"notes": ["Spin–orbit coupling doesn't change the gap in r²SCAN+U on this structure, and so is taken not to change HSE06's.", "The remaining notes are on the crystal's structure and ground state.", "In rougher runs, whose k-points may differ, another magnetic order lies only 3.0 meV per Mn above the one that is given, and has a gap in r²SCAN+U that is about 0.5 eV wider."]}, "run_times": {"this_property": ["HSE06 single point with band energies (40 atoms, 18 k-points, bands at 7 k-points, spin-polarised): 2.0 min on 32 vCPUs (Intel Xeon)."]}}